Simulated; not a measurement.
{"formula": "Tl2PbCeSe4", "space_group": "P2/m", "property": "effective masses", "method": {"name": "r²SCAN+rVV10 without spin–orbit coupling or phonons, as the bare bands' conductivity masses, averaged over each edge's carriers at 300 K", "program": "The DFT code and BoltzTraP2 26.3.1"}, "notes": ["A carrier's mass is the harmonic mean over directions.", "The distance to the next band is the least at one k-point, among the states within 0.1 eV of the edge.", "Spin–orbit coupling on its heavy atoms can change the masses markedly.", "Values are capped at 50 mₑ. A heavier mass is only rough, and the interpolation's noise can make it far too light.", "Coordinates of k are in the reciprocal axes of the conventional cell.", "The remaining notes are on the crystal's structure and ground state.", "r²SCAN leaves the 4f electron of trivalent Ce at the Fermi level, which can make an insulator a metal. A partly filled 4f shell has several states in r²SCAN, and a calculation can end in one that is up to 0.1 eV per atom above the lowest.", "The ground state's two gaps alone don't show whether spin–orbit coupling has inverted the bands.", "Without spin–orbit coupling, the gap in r²SCAN+rVV10 of a compound of Pb, Bi or Po can be far wider than the real one, as it is in PbTe and Bi₂Te₃."], "caution": "Some of these results are doubtful; see the notes after them.", "structure": {"cell": {"a": 7.462, "b": 4.296, "c": 7.894, "beta": 107.97}, "sites": [["Tl", "1a", 0, 0, 0], ["Tl", "1e", 0.5, 0.5, 0], ["Pb", "1f", 0, 0.5, 0.5], ["Ce", "1g", 0.5, 0, 0.5], ["Se", "2m", 0.2607, 0, 0.7163], ["Se", "2n", 0.2785, 0.5, 0.2886]], "relaxed_in": "r²SCAN+rVV10", "starting_structure": "a calculated one from the Alexandria database"}, "values": {"electron_mass_mₑ": 16, "electron_masses_by_direction_mₑ": {"along b": 6.6, "along [101]": 27, "at 3° from [10−1]": "over 50"}, "electron_density_of_states_mass_mₑ": 15, "effective_density_of_conduction_states_at_300_K_per_cm3": 1.5e+21, "conduction_bottom_at": "zone-boundary point k = (0, 0.5, 0)", "distance_to_the_next_conduction_band_eV": 0.0, "hole_mass_mₑ": 0.46, "hole_masses_by_direction_mₑ": {"along b": 0.24, "along [101]": 0.43, "at 4° from [10−1]": 32}, "hole_density_of_states_mass_mₑ": 1.3, "effective_density_of_valence_states_at_300_K_per_cm3": 3.8e+19, "valence_top_at": "Γ", "distance_to_the_next_valence_band_eV": 0.74}, "ground_state": {"method": "r²SCAN+rVV10", "program": "dft", "energy_above_hull_meV_per_atom": 14, "magnetic_order": "none"}, "notes_on_the_results": {"notes": ["Electrons, whose edge lies at the zone-boundary point k = (0, 0.5, 0): 6.58 mₑ along b, 27.1 along [101] and 550 at 3° from [10−1], with a harmonic mean of 15.7. Their density-of-states mass, with all bands and valleys, is 15.4 mₑ. At the edge's own wavevector, the next band lies 0.05 eV higher. Among the states within 0.1 eV of the edge, that vertical distance falls to zero.", "HSE06 puts the valence top at zone-boundary point k = (0.5, 0, −0.5), so the holes' masses may differ from these.", "Spin–orbit coupling may invert these bands, which would make these masses false.", "The gap of these bands, 0.17 eV, is well under HSE06's with spin–orbit coupling, 0.51, so a light band's mass is probably too light.", "The conduction band may be cerium's 4f, which r²SCAN misplaces.", "The remaining notes are on the crystal's structure and ground state.", "Its Ce comes out tetravalent, with no moment, which is doubtful in a compound without N, O, F or Cl: in our tests Ce was trivalent in all 30 such compounds that had a gap and a measured structure, though most of their formulas ask for that. So the real crystal, if it exists, may have moments on Ce, and then a narrower gap or none, whatever the method's usual error."], "on_the_method": {"known_error": "We have no test on bands as narrow as its electrons', whose masses depend strongly on the functional, and whose real carriers often hop as small polarons."}}, "run_times": {"this_property": ["r²SCAN+rVV10 single point with band energies, 5 runs (8 atoms, 100 k-points): from 11 s (bands at 72 k-points) to 30 s (bands at 320 k-points) on 16 vCPUs (Intel Xeon), summing to 1.7 min.", "BoltzTraP2, band interpolation and Boltzmann transport (8 atoms, 8 bands, 599 irreducible k-points): 8 s on 4 vCPUs (AMD EPYC).", "Together these used 27 vCPU-minutes."]}}